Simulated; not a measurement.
{"formula": "Cu4TiS4", "space_group": "I-42m", "property": "lattice thermal conductivity", "of": {"temperature_K": 300}, "method": {"name": "the phonons' Boltzmann equation with three-phonon, four-phonon and isotope scattering, and wave-like tunnelling between branches, on forces from r²SCAN", "program": "The DFT code, phono3py 4.13 and FourPhonon 1.3, with our own scripts for the force constants", "known_error": "In our test of r²SCAN near 300 K on 44 crystals that are bonded in three dimensions, it lay typically 13% above single crystals' measured values and 50% above polycrystals', and one in ten was off by a factor of 2."}, "notes": ["The crystal is taken as perfectly ordered, and any mixing of its elements on one kind of site, as in a solid solution, would usually lower the conductivity, and greatly if their masses differ widely.", "The conductivity is a mean over directions, for the perfect lattice as it is at 0 K, whether or not that survives to this temperature.", "The force constants were fitted to the forces in 132 randomly displaced supercells, with Born charges found by perturbation theory with r²SCAN.", "The strongest bonds set the cubic forces' share, which says little of a loosely held atom.", "The carriers' medians are weighted by the heat that each mode carries, and that of the free path needn't be the product of the other two. These medians follow whichever modes still carry the heat, so more scattering can raise them.", "Branches are counted from the lowest at each wavevector.", "The phonons' mesh has 1,210 wavevectors, and a listed mode's share of the heat is that of all its equivalent wavevectors together. The modes nearest Γ also stand for the longer waves that the mesh misses, so their shares, and those of the lowest frequencies, depend on the mesh.", "Tunnelling between branches is in the conductivity, and is left out of the shares of the heat and of the medians.", "The grains' walls are taken to scatter every phonon. The values by axis within one grain have the bulk crystal's tunnelling.", "An element's sites are numbered in the order in which the structure lists them.", "Wavevectors q are in the reciprocal axes of the conventional cell.", "The remaining notes are on the crystal's structure and ground state.", "r²SCAN puts Cu's and Ag's filled d levels too high, so such a compound's gap is typically 0.6 to 1.1 eV too narrow, and can close."], "values": {"conductivity_W_per_m_K": 3.6, "conductivity_by_axis_W_per_m_K": {"a": 3.9, "b": 3.9, "c": 3.0}, "isotopically_pure_conductivity_W_per_m_K": 3.7, "conductivity_in_100_nm_grains_W_per_m_K": 2.0, "conductivity_by_axis_within_one_100_nm_grain_W_per_m_K": {"a": 2.2, "b": 2.2, "c": 1.6}, "frequency_below_which_heat_is_carried_in_100_nm_grains_cm-1": {"50%": 52, "90%": 80}, "percent_of_heat_by_the_lowest_three_branches_in_100_nm_grains": 89, "lattice_thermal_diffusivity_mm2_per_s": 1.7, "isochoric_heat_capacity_MJ_per_m3_K": 2.18, "heat_carriers": {"median_free_path_nm": 73, "median_speed_km_per_s": 2.6, "median_lifetime_ps": 19, "percent_of_heat_capacity_that_carries_half_the_heat": 0.33}, "frequency_below_which_heat_is_carried_cm-1": {"50%": 40, "90%": 70}, "percent_of_heat_by_frequency_cm-1": {"0 to 20": 13, "20 to 30": 23, "30 to 40": 13, "40 to 50": 16, "50 to 60": 14, "60 to 70": 10, "70 to 80": 5, "80 to 90": 2, "over 90": 3}, "percent_of_heat_by_branch": {"1": 34, "2": 35, "3": 25, "4": 1, "5": 1, "6": 2, "7 to 27": 2}, "modes_that_carry_the_most_heat": [{"branch": 3, "at": "q = (1/11, 0, 0)", "equivalent_wavevectors": 4, "frequency_cm-1": 30, "speed_km_per_s": 5.2, "lifetime_ps": 50, "percent_of_heat": 5.8}, {"branch": 1, "at": "q = (1/11, 0, 0)", "equivalent_wavevectors": 4, "frequency_cm-1": 16, "speed_km_per_s": 2.9, "lifetime_ps": 160, "percent_of_heat": 5.6}, {"branch": 2, "at": "q = (1/11, 0, 1/5)", "equivalent_wavevectors": 8, "frequency_cm-1": 26, "speed_km_per_s": 3.0, "lifetime_ps": 58, "percent_of_heat": 4.3}, {"branch": 3, "at": "q = (1/11, 0, 1/5)", "equivalent_wavevectors": 8, "frequency_cm-1": 44, "speed_km_per_s": 4.8, "lifetime_ps": 19, "percent_of_heat": 3.6}, {"branch": 1, "at": "q = (1/11, 0, 1/5)", "equivalent_wavevectors": 8, "frequency_cm-1": 21, "speed_km_per_s": 2.4, "lifetime_ps": 69, "percent_of_heat": 3.2}, {"branch": 2, "at": "q = (1/11, 1/11, 0)", "equivalent_wavevectors": 4, "frequency_cm-1": 23, "speed_km_per_s": 2.9, "lifetime_ps": 96, "percent_of_heat": 3.0}, {"branch": 2, "at": "q = (1/11, 0, 0)", "equivalent_wavevectors": 4, "frequency_cm-1": 19, "speed_km_per_s": 3.3, "lifetime_ps": 60, "percent_of_heat": 2.8}, {"branch": 3, "at": "q = (1/11, 1/11, 1/5)", "equivalent_wavevectors": 8, "frequency_cm-1": 53, "speed_km_per_s": 4.8, "lifetime_ps": 16, "percent_of_heat": 2.6}], "heat_capacity_weighted_anharmonic_linewidth_percent_of_frequency": 3.2, "cubic_forces_at_classical_thermal_displacements_percent_of_harmonic": 20, "four_phonon_percent_of_heat_carrying_phonons_scattering": 13, "tunnelling_percent_of_conductivity": 4}, "structure": {"cell": {"a": 5.414, "c": 10.552}, "sites": [["Cu", "4c", 0, 0.5, 0], ["Cu", "4e", 0, 0, 0.2585], ["Ti", "2a", 0, 0, 0], ["S", "8i", 0.2442, 0.2442, 0.1253]], "relaxed_in": "r²SCAN", "starting_structure": "a calculated one from the Materials Project"}, "ground_state": {"method": "r²SCAN", "program": "dft", "energy_above_hull_meV_per_atom": 0, "magnetic_order": "none"}, "notes_on_the_results": {"notes": ["The conductivity would be 16% higher without four-phonon scattering, and unchanged in the relaxation-time approximation.", "Our own correction for the longest sound waves, which phono3py's mesh samples poorly, gives 17% of the conductivity.", "Tunnelling isn't calculated again for the mean values without four-phonon scattering, with one isotope of each element and in grains, but is held at 0.14 W/(m K).", "By the fitted force constants, the lowest optical mode at Γ is 79 cm⁻¹, moving the atoms mostly perpendicular to c, with 86% of its kinetic energy on Cu (47% on Cu2 and 39% on Cu1) and 14% on S; and the lowest mode of the waves that double the cell, at q = (1/2, 1/2, 0), is 50 cm⁻¹, moving the atoms mostly perpendicular to c, with 76% of its kinetic energy on Cu (76% on Cu1) and 24% on S.", "A separate calculation of its harmonic spectrum, by frozen waves, found no imaginary mode at its own wavevectors."]}, "run_times": {"this_property": ["Drawing of randomly displaced supercells: 2 s on 4 vCPUs (AMD EPYC).", "r²SCAN single point, 70 runs: from 9 s (45 atoms, 9 k-points) to 24 s (45 atoms, 24 k-points) on 16 vCPUs (AMD EPYC), summing to 18 min.", "r²SCAN single point, 66 runs: from 15 s (27 atoms, 12 k-points) to 44 s (36 atoms, 12 k-points) on 4 vCPUs (AMD EPYC), summing to 33 min.", "r²SCAN DFPT permittivity and Born charges with their ground state (9 atoms, 5×5×5 k-mesh, further k-points of its own for the field's response): 15 s on 16 vCPUs (AMD EPYC).", "phono3py and FourPhonon, phonon Boltzmann transport with three-phonon scattering and randomly sampled four-phonon processes, after a fit of force constants to given forces (9 atoms, 1,210 three-phonon q-points): 3.3 min on 16 vCPUs (AMD EPYC).", "Together these used 7.8 vCPU-hours."]}}